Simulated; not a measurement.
{"formula": "V2PdPt", "space_group": "P4/mmm", "property": "orbital make-up of the electronic states", "method": {"name": "r²SCAN, with Löwdin's projections of the states", "program": "our DFT code", "known_error": "In our tests on 61 crystals, our DFT code and VASP agreed within 0.05 eV on a centre and 1 point on a share nine times in ten, but another choice of orbitals often changes a share by 10 to 60% of itself, and typically moves a centre by 0.1 eV, or by 0.3 for an early metal's d and 0.7 for a metal's p."}, "notes": ["Our DFT code projects the states on free atoms' orbitals, made orthogonal by Löwdin's method, and our own script averages over energy, so counts and shares are approximate.", "A shell's centre is the mean energy of the middle 80% of its filled states, over all its element's atoms, and its marks are the means around their 10% and 90% points. Its count includes its share of the bonds, so a formally empty shell has one too.", "Energies are from the Fermi level, and states are counted down to −12 eV, or −17 for V 3d. A shell may have gaps between its marks, so its centre is a mean and needn't be a level. Weight in a distant band can pull a mark far out, and the centre too.", "Densities of states are of both spins, and are converged to about 5%, except beside narrow peaks and in dips. Those at the Fermi level are averaged over about 0.1 eV, so beside a steep edge they take in its tail.", "The rest of the states lies in shells that aren't named, such as most elements' outer s, or in no orbital, as between the atoms. Most metals' empty p shells aren't projected on, so their neighbours' counts and shares take in part of that weight.", "These states are calculated without spin–orbit coupling, which would split Pt 5d.", "The remaining notes are on the crystal's structure and ground state.", "r²SCAN can give a metal moments that are too large, or that the real one lacks, and can choose the wrong order."], "values": {"filled_shells": {"V 3d": {"electrons_per_atom": 3.8, "centre_eV": -1.75, "lower_mark_eV": -5.0, "upper_mark_eV": -0.3}, "Pd 4d": {"electrons_per_atom": 9.2, "centre_eV": -3.99, "lower_mark_eV": -5.7, "upper_mark_eV": -2.0}, "Pt 5d": {"electrons_per_atom": 8.9, "centre_eV": -4.19, "lower_mark_eV": -5.7, "upper_mark_eV": -2.0}}, "states_at_the_fermi_level_per_eV_per_atom": 0.91, "mean_states_per_eV_per_atom_in_ranges_from_the_fermi_level": {"−1.5 to 0 eV": 1.06, "−0.3 to 0 eV": 0.77, "0 to 0.3 eV": 0.95, "0 to 1.5 eV": 0.85}, "shares_at_the_fermi_level_percent": {"V 3d": 70, "Pd 4d": 12, "Pt 5d": 11, "the rest": 8}, "states_at_the_fermi_level_per_eV_per_atom_of_its_element": {"V 3d": 1.27, "Pd 4d": 0.44, "Pt 5d": 0.38}}, "structure": {"cell": {"a": 3.834, "c": 3.865}, "sites": [["V", "2e", 0, 0.5, 0.5], ["Pd", "1a", 0, 0, 0], ["Pt", "1c", 0.5, 0.5, 0]], "relaxed_in": "r²SCAN", "starting_structure": "a calculated one from the Alexandria database"}, "ground_state": {"method": "r²SCAN", "program": "our DFT code", "energy_above_hull_meV_per_atom": 59, "magnetic_order": "antiferromagnetic"}, "notes_on_the_results": {"notes": ["Within 1.5 eV of the Fermi level the density of states, per eV and atom and averaged over about 0.1 eV, is highest (1.62) at +1.45 eV. Within 1.5 eV of the Fermi level it is lowest (0.31) at +1.20 eV."]}, "run_times": {"this_property": ["Our DFT code, r²SCAN single point with density of states (4 atoms, 9×9×9 k-mesh, 17×17×17 k-mesh for the density of states, spin-polarised): 41 s on 16 vCPUs (AMD EPYC)."]}}